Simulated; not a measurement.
{"material": "amorphous Ti₇₁Ta₁₆Zr₁₃ oxide", "nominal_atomic_percent": {"O": 67.53, "Ta": 5.19, "Ti": 23.05, "Zr": 4.22}, "how_its_cells_were_made": "The learned potential PET-MAD-S 1.6 cooled 6 melts of about 101 atoms (starting temperature 3000 to 3400 K) at 65 to 75 K/ps, with its pressure corrected to DFT's, to 45% of their starting temperature, and then to 300 K in a few ps. VASP, in r²SCAN+rVV10 without spin, then relaxed each glass's atoms and volume at 0 K. Springs kept the hot anions from pairing. So fast a quench leaves more disorder than a real glass has, and the composition may really crystallise or unmix.", "cell": "Number 2 of 6. One cell's values scatter about the glass's.", "atoms_in_the_cell": {"O": 66, "Ta": 4, "Ti": 23, "Zr": 5}, "structure": {"method": "A learned potential's quench, last relaxed in r²SCAN+rVV10 by our DFT code.", "cubic_cell_side_angstrom": 10.614, "positions_angstrom": {"O": [[2.75, 3.97, 0.12], [8.79, 6.47, 1.93], [4.97, 0.03, 2.1], [10.47, 4.87, 6.88], [1.87, 2.39, 8.26], [4.69, 7.28, 7.0], [7.88, 1.4, 1.9], [8.74, 6.43, 8.4], [5.09, 4.26, 6.86], [6.18, 0.15, 4.38], [6.93, 6.15, 6.61], [2.76, 9.25, 7.64], [2.67, 9.65, 2.71], [10.34, 2.64, 5.52], [4.15, 2.64, 9.33], [10.02, 0.14, 6.63], [9.76, 9.19, 4.27], [0.46, 4.77, 1.63], [6.45, 6.79, 1.06], [1.17, 7.47, 8.87], [2.16, 8.96, 0.39], [0.11, 9.82, 8.9], [4.39, 5.09, 1.49], [3.18, 4.99, 8.2], [1.96, 6.46, 0.61], [6.66, 7.51, 9.35], [0.72, 5.58, 4.26], [4.55, 1.69, 6.79], [4.07, 10.05, 5.35], [9.15, 3.78, 3.19], [8.61, 4.64, 10.49], [0.6, 4.76, 9.33], [5.64, 2.76, 1.18], [2.81, 6.25, 2.97], [4.82, 9.63, 10.32], [3.88, 6.93, 9.52], [9.73, 2.5, 8.31], [10.17, 7.51, 6.67], [9.37, 7.76, 10.36], [8.44, 9.17, 8.08], [6.18, 8.35, 3.21], [6.7, 3.08, 4.32], [5.78, 4.95, 9.54], [8.65, 1.07, 4.3], [0.04, 0.01, 1.97], [5.61, 9.68, 7.42], [6.83, 5.96, 3.91], [4.13, 7.84, 4.33], [0.47, 2.36, 0.08], [4.59, 5.05, 4.46], [2.84, 1.48, 1.35], [7.59, 8.72, 5.48], [8.16, 4.22, 5.9], [1.41, 0.92, 4.16], [4.22, 1.93, 3.82], [2.17, 6.72, 5.94], [2.28, 3.69, 3.2], [4.21, 7.93, 1.63], [7.58, 0.74, 6.86], [1.57, 8.93, 5.12], [2.65, 0.37, 9.82], [9.24, 6.54, 4.62], [0.7, 7.85, 2.94], [8.21, 9.18, 1.83], [8.69, 0.48, 9.97], [2.29, 3.51, 6.13]], "Ta": [[8.95, 0.1, 1.18], [5.13, 7.83, 10.53], [8.07, 6.44, 10.57], [3.29, 8.38, 6.06]], "Ti": [[2.21, 7.82, 1.96], [6.35, 4.76, 5.26], [9.0, 0.53, 8.11], [0.46, 7.38, 5.03], [4.8, 3.87, 0.09], [5.61, 0.38, 6.23], [3.63, 3.02, 7.56], [2.02, 5.96, 9.43], [9.87, 8.03, 8.55], [9.98, 5.34, 2.9], [10.02, 3.55, 9.85], [4.9, 5.68, 8.04], [8.97, 5.84, 6.58], [8.71, 10.33, 5.46], [1.81, 9.4, 9.17], [2.34, 4.88, 1.69], [3.46, 10.33, 0.91], [4.85, 9.54, 3.63], [2.23, 2.17, 10.08], [8.7, 2.88, 4.65], [0.85, 9.96, 3.55], [2.63, 1.89, 3.18], [0.5, 3.18, 6.97]], "Zr": [[5.06, 6.46, 2.94], [6.09, 1.73, 2.85], [8.1, 7.86, 3.46], [6.83, 8.12, 7.28], [2.59, 5.01, 4.85]]}}, "density": {"method": "The volume that VASP's r²SCAN+rVV10 gave after the learned potential's quench.", "known_error": "It was 4% from the measured density (root mean square) in 45 oxide glasses and dense films.", "g_per_cm3": 4.63}, "thermal_conductivity": {"method": "Calculated by the harmonic theory of Allen and Feldman, in r²SCAN+rVV10 without spin, by our plane-wave PAW DFT code. That relaxed the cell's atoms again at its volume, to 0.003 eV/Å, and found its force constants by perturbation theory, at 500 eV and Γ. They were interpolated to 4×4×4 wavevectors, with the long-ranged forces of the Born charges. A mode's diffusivity sums its couplings to the others by the heat flux, and we gave that sum's delta function a Gaussian's standard deviation of 1.2 meV, which is four spacings of the lower half of the modes. The modes have Bose–Einstein statistics, and the structure is frozen at every temperature. Anharmonicity, the long free paths of sound waves, any electrons' heat and a film's interfaces are left out.", "known_error": "It usually reads low, and it failed its check on films. For about 55 bulk oxide glasses at room temperature, it gave a median 0.8 of the measured value, and 0.65 to 1.1 for eight in ten. About a quarter of those were measured as diffusivities, which we multiplied by our own heat capacities. For 19 oxide and nitride films the median was 0.8 too, but that range was 0.5 to 1.6, and it predicted the changes between one laboratory's films no better than assuming none. In–Zn and In–Ga–Zn oxides read 0.45 to 0.75, and no oxide of Hf or Zr could be checked. Other temperatures are nearly unchecked, and the cold values can be much lower still, as Si₃N₄'s was at 100 K.", "at_300_k_w_per_m_k": 0.966, "along_x_y_and_z_at_300_k_w_per_m_k": [0.941, 0.956, 1.0], "by_temperature_w_per_m_k": {"100 K": 0.441, "150 K": 0.637, "200 K": 0.782, "250 K": 0.888, "300 K": 0.966, "400 K": 1.07, "500 K": 1.12, "600 K": 1.16}}, "dielectric_response": {"method": "Perturbation theory in r²SCAN+rVV10 by our DFT code, on a shifted 2×2×2 mesh, with the ions' part from the harmonic modes at Γ. One soft mode can dominate that part in a cell.", "known_error": "These weren't themselves checked against measurements. In 356 oxide cells both constants were a median 2% above those of a method in VASP, whose static constant erred by about 25% against measured oxides. That one was 1.6 to 1.8 times too high for five of nine films with much La or Zr, and only 0.4 to 0.6 of the four highest measured constants, those of Nb₂O₅, SrTa₂O₆, LaLuO₃ and a bismuth borate.", "electronic_dielectric_constant": 5.03, "static_dielectric_constant": 23.7, "mean_born_charges_e": {"O": -2.57, "Ta": 6.06, "Ti": 5.09, "Zr": 5.73}}, "run_times": ["r²SCAN+rVV10 relaxation, perturbation theory with a field and Allen–Feldman sums in our DFT code (98 atoms): 630 s on 16 vCPUs (AMD EPYC)."]}